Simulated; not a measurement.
{"formula": "FeNi3Cu", "space_group": "P2_1/m", "property": "magnetic ground state among collinear orders", "method": {"name": "r²SCAN", "program": "dft", "known_error": "On metals of V to Ni other than oxides and halides in our tests, it told rightly whether a magnet has a net moment or is an antiferromagnet in 82 of 96, made strong magnets' net moments 14% too large on average, and gave moments to 13 of 22 that have no magnetic order. Its competing phases and elements may have used any of our builds. Put on one zero, their energies agreed within 0.13 meV per atom in nine of ten, but about one magnetic run in fifty ended in another state."}, "notes": ["The moments are spins alone, and a site's is that within a sphere whose radius is about 0.4 of its atom's shortest bond.", "A label such as Ni1 counts that element's sites, in the structure's order.", "Moments that are too large can reverse the polarisation's sign, as they do in iron.", "r²SCAN puts the magnetic metals Cr, Fe and Co too low in energy beside many of their compounds, so one that has been made can seem unstable, most of all where that element is among its competing phases.", "In our tests r²SCAN made most magnetic metals' net moments too large, a few by over half. A weak moment can be several times too large, and even a large one may not be real."], "caution": "Some of these results are doubtful; see the notes after them.", "structure": {"cell": {"a": 4.343, "b": 4.054, "c": 6.588, "beta": 109.35}, "sites": [["Fe", "2e", 0.2388, 0.25, 0.3059], ["Ni", "2e", 0.0333, 0.25, 0.8998], ["Ni", "2e", 0.4304, 0.25, 0.7006], ["Ni", "2e", 0.8369, 0.25, 0.4987], ["Cu", "2e", 0.6355, 0.25, 0.0993]], "relaxed_in": "r²SCAN", "starting_structure": "a calculated one from the Alexandria database"}, "values": {"magnetic_order": "ferromagnetic", "kind_of_order_is_decided_in_this_method": true, "net_moment_μB_per_formula_unit": 4.84, "magnetisation_T": 1.03, "site_moments_μB": {"Fe": 3.1, "Ni1": 0.62, "Ni2": 0.72, "Ni3": 0.67, "Cu": 0.04}, "spin_polarisation_at_fermi_level_percent": -69, "list_of_orders": [{"order": "parallel spins", "energy_meV_per_magnetic_atom": 0}, {"order": "spins opposed in none of the Fe–Fe pairs at 3.45 Å, none at 4.30 Å and all at 4.36 Å", "energy_meV_per_magnetic_atom": 20}, {"order": "spins opposed in 1/4 of the Fe–Fe pairs at 3.45 Å, 1/4 at 4.30 Å and 1/4 at 4.36 Å", "energy_meV_per_magnetic_atom": 37}, {"order": "spins opposed in none of the Fe–Fe pairs at 3.45 Å, all at 4.30 Å and none at 4.36 Å", "energy_meV_per_magnetic_atom": 44}, {"order": "spins opposed in all of the Fe–Fe pairs at 3.45 Å, all at 4.30 Å and none at 4.36 Å", "energy_meV_per_magnetic_atom": 60}]}, "ground_state": {"method": "r²SCAN", "program": "dft", "energy_above_hull_meV_per_atom": 96}, "notes_on_the_results": {"notes": ["By their coarse meshes of k-points, the list's energies can be several meV off.", "The polarisation is averaged over about 0.1 eV, and is negative since it favours the minority spin.", "This is the lowest state found from 17 collinear starts. The list's distances and energies, per Fe or Ni atom, are from rougher runs with fewer k-points, on the structure relaxed from parallel spins. With the two compared states relaxed and with the full k-points, the best other state lies 18.9 meV per Fe or Ni atom higher. The list leaves out further states, from +53 up."]}}